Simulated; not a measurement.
{"formula": "Cs2SrCu2I6", "space_group": "C2/m", "property": "Bader charges", "method": {"name": "r²SCAN+rVV10, with Bader's analysis of the density", "program": "our DFT code", "known_error": "In our tests on over 100 crystals, our DFT code's and VASP's mean charges of an element differed by 0.01 e in the median, and by about 0.3 e at most, in perchlorates, where our DFT code's match a calculation with all the electrons."}, "notes": ["A Bader charge is not an oxidation state: in a salt it's usually smaller, and in an alloy it also counts how the atoms share the space.", "Our own script averages the atoms' charges, and gives any maximum of the density on a bond between two like atoms of a non-metal or metalloid to those atoms.", "The values leave out spin–orbit coupling.", "The remaining notes are on the crystal's structure and ground state.", "r²SCAN binds monovalent Cu in halides too weakly against divalent Cu and the metal, by 0.3 to 0.5 eV for each Cu atom in our tests against measurement. So it makes the real CuCl, CuBr and CuI unstable, and halides with less Cu too stable.", "r²SCAN+rVV10 puts Cu's and Ag's filled d levels too high, so such a compound's gap is typically 1 to 2 eV too narrow, and can close."], "caution": "The crystal's structure or ground state is in some doubt; see the notes after the results.", "values": {"mean_charges_e": {"Cs": 0.85, "Sr": 1.52, "Cu": 0.35, "I": -0.65}, "mean_basin_volumes_Å3": {"Cs": 43.3, "Sr": 20.1, "Cu": 17.2, "I": 53.2}}, "structure": {"cell": {"a": 14.75, "b": 8.504, "c": 8.781, "beta": 122.77}, "sites": [["Cs", "4i", 0.2405, 0, 0.7354], ["Sr", "2a", 0, 0, 0], ["Cu", "4i", 0.4574, 0, 0.3185], ["I", "4i", 0.2568, 0, 0.187], ["I", "8j", 0.0474, 0.2504, 0.3116]], "relaxed_in": "r²SCAN+rVV10", "starting_structure": "a calculated one from the Alexandria database"}, "ground_state": {"method": "r²SCAN+rVV10", "program": "our DFT code", "energy_above_hull_meV_per_atom": 68, "magnetic_order": "none"}, "notes_on_the_results": {"notes": ["The remaining notes are on the crystal's structure and ground state.", "The crystal's relaxation moved far from the starting structure."]}, "run_times": {"this_property": ["Our DFT code, r²SCAN+rVV10 single point with Bader charges (11 atoms, 100 k-points): 22 s on 16 vCPUs (Intel Xeon)."]}}